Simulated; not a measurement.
{"formula": "TiMoAuAl", "space_group": "Pmmm", "property": "Mössbauer parameters", "of": {"nucleus": "197Au"}, "method": {"name": "r²SCAN", "program": "dft", "known_error": "Those of linear gold(I) were 11 to 38% too small, and those of square-planar gold(III) up to 1.9 mm/s off, most of all where the measured one is near zero."}, "notes": ["Spin–orbit coupling is left out, which can move the gradients at and beside Au. In our tests it moved some heavy elements' by next to nothing, and Bi's in Bi₂Se₃ by over half.", "Where the asymmetry is near 1, the signs and Vzz's axis say little.", "The line was fitted to shifts from −1.47 to +2.45 mm/s, so one outside that range may be further off."], "values": {"sites": {"Au": {"isomer_shift_mm_per_s": null, "quadrupole_splitting_mm_per_s": 3.29, "Vzz_1e21_V_per_m2": 27.9, "asymmetry": 0.85, "Vzz_axis": "along a"}}}, "structure": {"cell": {"a": 3.423, "b": 4.107, "c": 4.429}, "sites": [["Ti", "1a", 0, 0, 0], ["Mo", "1f", 0.5, 0.5, 0], ["Au", "1d", 0.5, 0, 0.5], ["Al", "1g", 0, 0.5, 0.5]], "relaxed_in": "r²SCAN", "starting_structure": "a calculated one from the Alexandria database"}, "ground_state": {"method": "r²SCAN", "program": "dft", "energy_above_hull_meV_per_atom": 37, "magnetic_order": "none"}, "notes_on_the_results": {"notes": ["The parameters are for atoms at rest. Velocities are for the γ ray of 77.3 keV. The splitting has the sign of eQVzz, for the ground level's tabulated quadrupole moment Q of +547 mb (Stone, IAEA, INDC(NDS)-0833, 2021).", "At Au the isomer shift comes out as +4.49 mm/s.", "By Löwdin's projections in the DFT code, Au's d orbitals hold 9.50 electrons, and dxy + dx²−y² − (dxz + dyz)/2 − dz² is −0.03, with z along the axis of Vzz. These counts move charge from anions to cations, so they compare only between sites with like neighbours, and to about 0.03 electron. A positive imbalance makes Vzz more positive, but uneven p orbitals, which aren't counted, often outweigh it.", "The isomer shift is against a source in Pt, from the density at the nucleus by a straight line that is fitted to the measured shifts of 12 sites. It misses those by nearly a fifth of their range, so the shift isn't given as a value."]}, "run_times": {"this_property": ["r²SCAN single point with electric field gradients (4 atoms, 15,732 k-points): 94 s on 4 vCPUs (Intel Xeon).", "r²SCAN single point with electric field gradients on a coarser k-mesh as a check (4 atoms, 6,188 k-points): 61 s on 4 vCPUs (Intel Xeon).", "r²SCAN single point (4 atoms, 3,388 k-points): 34 s on 4 vCPUs (AMD EPYC).", "Together these used 13 vCPU-minutes."]}}